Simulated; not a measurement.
{"formula": "NbCoRhCu", "space_group": "F-43m", "property": "orbital make-up of the electronic states", "method": {"name": "r²SCAN, with Löwdin's projections of the states", "program": "our DFT code", "known_error": "In our tests on 61 crystals, our DFT code and VASP agreed within 0.05 eV on a centre and 1 point on a share nine times in ten, but another choice of orbitals often changes a share by 10 to 60% of itself, and typically moves a centre by 0.1 eV, or by 0.3 for an early metal's d and 0.7 for a metal's p."}, "notes": ["Our DFT code projects the states on free atoms' orbitals, made orthogonal by Löwdin's method, and our own script averages over energy, so counts and shares are approximate.", "A shell's centre is the mean energy of the middle 80% of its filled states, over all its element's atoms, and its marks are the means around their 10% and 90% points. Its count includes its share of the bonds, so a formally empty shell has one too.", "Energies are from the Fermi level, and states are counted down to −12 eV, or −17 for Nb 4d. A shell may have gaps between its marks, so its centre is a mean and needn't be a level. Weight in a distant band can pull a mark far out, and the centre too.", "Densities of states are of both spins, and are converged to about 5%, except beside narrow peaks and in dips. Those at the Fermi level are averaged over about 0.1 eV, so beside a steep edge they take in its tail.", "The rest of the states lies in shells that aren't named, such as most elements' outer s, or in no orbital, as between the atoms. Most metals' empty p shells aren't projected on, so their neighbours' counts and shares take in part of that weight.", "The remaining notes are on the crystal's structure and ground state.", "r²SCAN puts the magnetic metals Cr, Fe and Co too low in energy beside many of their compounds, so one that has been made can seem unstable, most of all where that element is among its competing phases.", "r²SCAN can give a metal moments that are too large, or that the real one lacks, and can choose the wrong order."], "caution": "The crystal's structure or ground state is in some doubt; see the notes after the results.", "structure": {"cell": {"a": 6.003}, "sites": [["Nb", "4a", 0, 0, 0], ["Co", "4c", 0.25, 0.25, 0.25], ["Rh", "4d", 0.75, 0.75, 0.75], ["Cu", "4b", 0.5, 0.5, 0.5]], "relaxed_in": "r²SCAN", "starting_structure": "a calculated one from the Alexandria database"}, "values": {"filled_shells": {"Nb 4d": {"electrons_per_atom": 4.3, "centre_eV": -2.98, "lower_mark_eV": -5.2, "upper_mark_eV": -0.6}, "Co 3d": {"electrons_per_atom": 7.8, "centre_eV": -2.06, "lower_mark_eV": -4.0, "upper_mark_eV": -0.6}, "Rh 4d": {"electrons_per_atom": 8.3, "centre_eV": -3.14, "lower_mark_eV": -4.9, "upper_mark_eV": -1.1}, "Cu 3d": {"electrons_per_atom": 9.7, "centre_eV": -2.68, "lower_mark_eV": -4.1, "upper_mark_eV": -1.2}}, "states_at_the_fermi_level_per_eV_per_atom": 0.35, "mean_states_per_eV_per_atom_in_ranges_from_the_fermi_level": {"−1.5 to 0 eV": 1.29, "−0.3 to 0 eV": 0.5, "0 to 0.3 eV": 0.41, "0 to 1.5 eV": 0.58}, "shares_at_the_fermi_level_percent": {"Nb 4d": 30, "Co 3d": 24, "Rh 4d": 16, "Cu 3d": 7, "the rest": 23}, "states_at_the_fermi_level_per_eV_per_atom_of_its_element": {"Nb 4d": 0.42, "Co 3d": 0.34, "Rh 4d": 0.23, "Cu 3d": 0.1}}, "ground_state": {"method": "r²SCAN", "program": "our DFT code", "energy_above_hull_meV_per_atom": 65, "magnetic_order": "antiferromagnetic"}, "notes_on_the_results": {"notes": ["Within 1.5 eV of the Fermi level the density of states, per eV and atom and averaged over about 0.1 eV, is highest (2.63) at the lower end of that range. Within 1.5 eV of the Fermi level it is lowest (0.35) at the Fermi level.", "The remaining notes are on the crystal's structure and ground state.", "In its magnetic order, a distortion strains the crystal by up to 2.6%, which is averaged out in the structure that is given."]}, "run_times": {"this_property": ["Our DFT code, r²SCAN single point with density of states (8 atoms, 384 k-points, 2,475-point k-mesh for the density of states, spin-polarised): 79 s on 16 vCPUs (AMD EPYC)."]}}